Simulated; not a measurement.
{"formula": "LiLaPdGe2", "space_group": "I-4m2", "property": "relaxed structure and formation energy", "method": {"name": "r²SCAN", "program": "dft", "known_error": "On alloys and other crystals with few anions or none in our tests, it missed measured formation enthalpies by 0.05 eV per atom and volumes by 1.5% on average. Its competing phases and elements may have used any of our builds. Put on one zero, their energies agreed within 0.13 meV per atom in nine of ten, but about one magnetic run in fifty ended in another state."}, "notes": ["A learned potential took the relaxation's first steps, and DFT finished it. No distortion of lower symmetry was looked for, except any that an order of spins or orbitals brings, so the crystal may be unstable against one.", "The hull is built from a list of measured and predicted phases of these elements, in the same method. Most of those were relaxed by a learned potential and then loosely by DFT, which in a few left the potential's cell as it was.", "In our tests the cohesive energies of 22 transition metals missed by 0.4 eV per atom on average, and a compound carries its elements' errors in proportion.", "The states at the Fermi level are averaged over about 0.1 eV.", "Our list of phases has no other structure of this formula, so none was compared."], "values": {"formation_energy_eV_per_atom": -0.826, "energy_above_hull_meV_per_atom": 0, "cohesive_energy_eV_per_atom": 4.3, "band_gap_eV": 0.0, "states_at_fermi_level_per_eV_per_atom": 0.4, "unenhanced_sommerfeld_coefficient_mJ_per_K2_per_mol_of_atoms": 0.95, "density_g_per_cm3": 6.82, "volume_Å3_per_atom": 19.36, "magnetic_order": "none", "dimensions_of_bonding": 3, "is_polar": false, "nearest_neighbours_Å": {"Ge–Ge": 2.49, "Li–Ge": 2.56, "Pd–Ge": 2.56, "La–Ge": 3.27}, "neighbours": {"Li": "4 Ge at 2.56 Å, 4 Pd at 3.03 Å and 4 La at 3.40 Å", "La": "8 Ge at 3.27 Å, 4 Li at 3.40 Å and 4 Pd at 3.40 Å", "Pd": "4 Ge at 2.56 Å, 4 Li at 3.03 Å and 4 La at 3.40 Å", "Ge": "1 Ge at 2.49 Å, 2 Li at 2.56 Å, 2 Pd at 2.56 Å and 4 La at 3.27 Å"}, "lowest_mixture_of_other_formulas": [{"formula": "LiLaPd2Ge2", "space_group": "P-3m1", "share_of_atoms": 0.6, "formation_energy_eV_per_atom": -0.826, "structure_is_from": "Alexandria"}, {"formula": "LiLaGe2", "space_group": "Pnma", "share_of_atoms": 0.4, "formation_energy_eV_per_atom": -0.783, "structure_is_from": "the Materials Project"}], "energy_above_that_mixture_meV_per_atom": -18}, "structure": {"cell": {"a": 4.28, "c": 10.57}, "sites": [["Li", "2a", 0, 0, 0], ["La", "2c", 0, 0.5, 0.25], ["Pd", "2b", 0, 0, 0.5], ["Ge", "4f", 0, 0.5, 0.6321]], "relaxed_in": "r²SCAN", "before_relaxation": {"source": "a calculated one from the Alexandria database", "space_group": "I-4m2", "cell": {"a": 4.284, "c": 10.681}, "sites": [["Li", "2a", 0, 0, 0], ["La", "2c", 0, 0.5, 0.25], ["Pd", "2b", 0, 0, 0.5], ["Ge", "4f", 0, 0.5, 0.6329]]}}, "notes_on_the_results": {"notes": ["The formation energy is relative to bcc Li, double hcp La, fcc Pd (ferromagnetic in r²SCAN, unlike the real metal; the moments lower that metal by about 10 meV per Pd atom) and diamond Ge.", "The relaxed crystal is itself among the listed phases, one from Alexandria.", "No lower state came from starting with parallel or opposed spins."]}, "run_times": {"relaxation_and_ground_state": ["The learned potential PET-MAD, first guess at the structure, which DFT may not use (5 atoms): 12 s on 4 vCPUs (AMD EPYC).", "r²SCAN single point, 11 runs: from 6 s (5 atoms, 8×8×8 k-mesh, light settings) to 33 s (10 atoms, 200 k-points, spin-polarised, light settings) on 4 vCPUs, summing to 2.5 min.", "r²SCAN relaxation (5 atoms, 400 k-points, 5 steps): 5 s on 4 vCPUs (AMD EPYC 9R45).", "r²SCAN single point with band energies (5 atoms, 512 k-points, bands at 199 k-points): 23 s on 4 vCPUs (Intel Xeon 6975P-C).", "Together these used 13 vCPU-minutes."]}}